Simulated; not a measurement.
{"formula": "Sr2Pt4GaSi3", "space_group": "P-4m2", "property": "electric field gradients and quadrupole couplings", "method": {"name": "r²SCAN", "program": "dft", "known_error": "These runs use's own PAW data, which differ from the ground state's."}, "notes": ["The gradients are for atoms at rest. Vzz is the tensor's principal value of largest size. A coupling is the size of eQVzz/h, for the isotope's tabulated quadrupole moment Q (Stone, IAEA, INDC(NDS)-0833, 2021). A site's number counts its element's sites in the structure's order.", "Spin–orbit coupling is left out, which can move the gradients at and beside Pt. In our tests it moved some heavy elements' by next to nothing, and Bi's in Bi₂Se₃ by over half."], "caution": "Some of these results are doubtful; see the notes after them.", "values": {"sites": {"Sr": {"Vzz_1e21_V_per_m2": 2.43, "asymmetry": 0.06, "isotope": "87Sr", "quadrupole_coupling_size_MHz": 17.9, "highest_NQR_line_MHz": 2.99}, "Pt1": {"Vzz_1e21_V_per_m2": 10.8, "asymmetry": 0.0, "Vzz_axis": "along c"}, "Pt2": {"Vzz_1e21_V_per_m2": 10.4, "asymmetry": 0.0, "Vzz_axis": "along c"}, "Pt3": {"Vzz_1e21_V_per_m2": 14.9, "asymmetry": 0.24, "Vzz_axis": "at right angles to c"}, "Ga": {"Vzz_1e21_V_per_m2": -2.15, "asymmetry": 0.0, "isotope": "69Ga", "quadrupole_coupling_size_MHz": 8.89, "highest_NQR_line_MHz": 4.45}, "Si1": {"Vzz_1e21_V_per_m2": -2.11, "asymmetry": 0.0}, "Si2": {"Vzz_1e21_V_per_m2": -1.06, "asymmetry": 0.19}}}, "structure": {"cell": {"a": 4.331, "c": 9.933}, "sites": [["Sr", "2g", 0, 0.5, 0.2522], ["Pt", "1a", 0, 0, 0], ["Pt", "1b", 0.5, 0.5, 0], ["Pt", "2g", 0, 0.5, 0.6307], ["Ga", "1c", 0.5, 0.5, 0.5], ["Si", "1d", 0, 0, 0.5], ["Si", "2g", 0, 0.5, 0.8766]], "relaxed_in": "r²SCAN", "starting_structure": "a calculated one from the Alexandria database"}, "ground_state": {"method": "r²SCAN", "program": "dft", "energy_above_hull_meV_per_atom": 20, "magnetic_order": "none"}, "notes_on_the_results": {"notes": ["By Löwdin's projections in the DFT code, Pt1's d orbitals hold 9.01 electrons, and dxy + dx²−y² − (dxz + dyz)/2 − dz² is −0.08, with z along the axis of Vzz; Pt2's d orbitals hold 9.00 electrons, and dxy + dx²−y² − (dxz + dyz)/2 − dz² is −0.06, with z along the axis of Vzz; Pt3's d orbitals hold 8.98 electrons, and dxy + dx²−y² − (dxz + dyz)/2 − dz² is −0.01, with z along the axis of Vzz. These counts move charge from anions to cations, so they compare only between sites with like neighbours, and to about 0.03 electron. A positive imbalance makes Vzz more positive, but uneven p orbitals, which aren't counted, often outweigh it.", "The gradient at Pt1, Pt2 and Pt3 is what is left of large parts that cancel.", "At Sr, Ga, Si1 and Si2, a coarser mesh of k-points may change the gradient by up to a quarter, or by 0.04 × 10²¹ V/m² where it is small.", "We haven't compared a gradient at Pt1, Pt2 and Pt3 with measurement, so the known error doesn't cover it."]}, "run_times": {"this_property": ["r²SCAN single point with electric field gradients (10 atoms, 2,250 k-points): 84 s on 4 vCPUs (Intel Xeon).", "r²SCAN single point with electric field gradients on a coarser k-mesh as a check (10 atoms, 968 k-points): 44 s on 4 vCPUs (Intel Xeon).", "r²SCAN single point (10 atoms, 486 k-points): 35 s on 4 vCPUs (AMD EPYC).", "Together these used 11 vCPU-minutes."]}}